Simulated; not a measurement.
{"formula": "La2Zn2I", "space_group": "R-3m", "property": "relaxed structure and formation energy", "method": {"name": "r²SCAN+rVV10", "program": "dft", "known_error": "On compounds with a large volume per atom in our tests, it missed measured formation enthalpies by 0.06 eV per atom and volumes by 1.7% on average. Its competing phases and elements may have used any of our builds. Put on one zero, their energies agreed within 0.13 meV per atom in nine of ten, but about one magnetic run in fifty ended in another state."}, "notes": ["The states at the Fermi level are averaged over about 0.1 eV.", "The formation energy is relative to double hcp La, hcp Zn and solid I₂."], "structure": {"cell": {"a": 4.403, "c": 25.252}, "sites": [["La", "6c", 0, 0, 0.425], ["Zn", "6c", 0, 0, 0.1707], ["I", "3a", 0, 0, 0]], "relaxed_in": "r²SCAN+rVV10", "before_relaxation": {"source": "a calculated one from the Alexandria database", "space_group": "R-3m", "cell": {"a": 4.474, "c": 24.549}, "sites": [["La", "6c", 0, 0, 0.4219], ["Zn", "6c", 0, 0, 0.1694], ["I", "3a", 0, 0, 0]]}}, "values": {"formation_energy_eV_per_atom": -0.802, "energy_above_hull_meV_per_atom": 0, "cohesive_energy_eV_per_atom": 3.46, "band_gap_eV": 0.0, "states_at_fermi_level_per_eV_per_atom": 0.3, "unenhanced_sommerfeld_coefficient_mJ_per_K2_per_mol_of_atoms": 0.72, "density_g_per_cm3": 6.29, "volume_Å3_per_atom": 28.26, "magnetic_order": "antiferromagnetic", "kind_of_order_is_decided_in_this_method": true, "net_moment_μB_per_formula_unit": 0.0, "formation_energy_with_spin_orbit_eV_per_atom": -0.798, "band_gap_with_spin_orbit_eV": 0.0, "states_at_fermi_level_with_spin_orbit_per_eV_per_atom": 0.3, "dimensions_of_bonding": 3, "is_polar": false, "nearest_neighbours_Å": {"Zn–Zn": 2.55, "La–Zn": 3.11, "La–I": 3.44}, "neighbours": {"La": "6 Zn (3 at 3.11 and 3 at 3.23 Å), 3 I at 3.44 Å and 1 La at 3.79 Å", "Zn": "3 Zn at 2.55 Å and 6 La (3 at 3.11 and 3 at 3.23 Å)", "I": "6 La at 3.44 Å [ILa₆ octahedron, angles 80 to 100°]"}, "lowest_mixture_of_other_formulas": [{"formula": "LaZn2", "space_group": "Imma", "share_of_atoms": 0.6, "formation_energy_eV_per_atom": -0.393, "structure_is_from": "the Materials Project"}, {"formula": "LaI", "space_group": "P6_3/mmc", "share_of_atoms": 0.4, "formation_energy_eV_per_atom": -1.293, "structure_is_from": "the Materials Project"}], "energy_above_that_mixture_meV_per_atom": -49}, "notes_on_the_results": {"notes": ["DFT reaches this structure both by itself and after a learned potential has taken the relaxation's first steps. No distortion of lower symmetry was looked for, except any that an order of spins or orbitals brings, so the crystal may be unstable against one.", "The values with spin–orbit coupling rest on a further run, with no atom moved and the spins started along c. All the others leave it out. The coupling's change in the states at the Fermi level is only rough, above all near a band's edge, since its tetrahedra aren't corrected for the bands' curvature.", "The hull is built from a list of measured and predicted phases of these elements, in the same method. Most of those were relaxed by a learned potential and then loosely by DFT, which in a few left the potential's cell as it was. Unlike the crystal, the competing phases and elements weren't searched for opposed orders of spins that no one atom holds, which could lower some of them.", "Through its 3 I, La shares edges with 3 La, and corners with 9 La (La–I–La 80 to 180°). That count leaves out Zn.", "An estimate puts this formula's other structure higher. It rests on a stored DFT result in the DFT code's r²SCAN+rVV10. The nearest is in space group P-6m2, and is estimated to lie about 10 meV per atom higher.", "The relaxed crystal is itself among the listed phases, one from Alexandria.", "Each spin is spread over several atoms or lies between them. The spin density's absolute value adds up to 1.01 μB per formula unit, and the moments within atomic spheres, without their signs, to 0.33. The state that counts as parallel spins has a net moment of 1.05 μB per formula unit. DFT often gives a metal weak moments that the real one lacks, so this one's may not be real."]}, "run_times": {"relaxation_and_ground_state": ["The learned potential PET-MAD, first guess at the structure, which DFT may not use (5 atoms): 15 s on 4 vCPUs (AMD EPYC).", "r²SCAN+rVV10 single point, 7 runs: from 6 s (5 atoms, 256 k-points, light settings) to 35 s (5 atoms, 256 k-points, spin-polarised, light settings) on 4 vCPUs (Intel Xeon), summing to 2.0 min.", "r²SCAN+rVV10 single point, 7 runs (spin-polarised): from 6 s (10 atoms, 128 k-points, light settings) to 93 s (20 atoms, 64 k-points, light settings) on 16 vCPUs, summing to 3.3 min.", "r²SCAN+rVV10 relaxation, 4 runs (spin-polarised): from 20 s (5 atoms, 338 k-points, 8 steps) to 3.5 min (20 atoms, 256 k-points, 3 steps) on 16 vCPUs (Intel Xeon), summing to 7.0 min.", "r²SCAN+rVV10 relaxation (5 atoms, 108 k-points, spin-polarised, 5 steps): 22 s on 4 vCPUs (Intel Xeon).", "r²SCAN+rVV10 single point, 16 runs (spin-polarised): from 11 s (5 atoms, 128 k-points, light settings) to 2.7 min (10 atoms, 64 k-points, light settings) on 4 vCPUs (Intel Xeon), summing to 16 min.", "r²SCAN+rVV10 single point with band energies (10 atoms, 361 k-points, bands at 104 k-points, spin-polarised): 2.3 min on 4 vCPUs (Intel Xeon).", "r²SCAN+rVV10 single point with density of states (10 atoms, 100 k-points, 800-point k-mesh for the density of states, spin-polarised): 43 s on 4 vCPUs (Intel Xeon).", "r²SCAN+rVV10+SOC single point with density of states (10 atoms, 100 k-points, 800-point k-mesh for the density of states): 3.0 min on 16 vCPUs (Intel Xeon).", "Together these used 5.0 vCPU-hours."]}}